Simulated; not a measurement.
{"formula": "In2SeS", "space_group": "R3m", "property": "Seebeck coefficient against doping and temperature", "of": {"carriers": "holes"}, "method": {"name": "Boltzmann equation at a constant relaxation time, on HSE06's bands with spin–orbit coupling, as our own script fitted them to its levels and r²SCAN's", "program": "The DFT code and BoltzTraP2 26.3.1", "known_error": "In our tests on 16 doped crystals with gaps under 1 eV in r²SCAN, it missed 66 measured coefficients by 20 μV/K in the median, and nine in ten by under 70."}, "notes": ["BoltzTraP2 interpolated the bands from 603 k-points that symmetry leaves distinct, and misses further points near the edges by about 1 meV.", "The undoped values hang on the gap, and the coefficient above all on the assumption that electrons and holes have the same relaxation time. At 300 K they hold only for a perfect crystal, since a real one's defects can outnumber so few carriers.", "Each mass is that of one parabolic band with as many holes and the same conductivity or Seebeck coefficient. Those are of the holes alone, and count the undoped crystal's own among them.", "The values without an axis are for grains of all orientations side by side.", "While one sign of carrier conducts, the coefficient depends on how the relaxation time changes with energy, and not on its length. The second set of values has scattering in proportion to the density of states, which in doped crystals missed measurements by more, nearly always falling short, and sometimes had the wrong sign.", "The highest power factor is sought among the dopings of 10¹⁷ to 10²¹ per cm³ that give the coefficient the carriers' own sign, and leave the Fermi level within 0.5 eV of the gap.", "Doping only moves the Fermi level in the static crystal's bands, which is crude at 10²¹ per cm³. Phonon drag and polarons are left out, and whether the crystal can be so doped or so heated isn't calculated."], "caution": "Some of these results are doubtful; see the notes after them.", "structure": {"cell": {"a": 3.886, "c": 22.753}, "sites": [["In", "3a", 0, 0, 0], ["In", "3a", 0, 0, 0.1685], ["Se", "3a", 0, 0, 0.5751], ["S", "3a", 0, 0, 0.7754]], "relaxed_in": "r²SCAN+rVV10", "starting_structure": "a calculated one from the Alexandria database"}, "values": {"net_doping_per_cm3": [1e+18, 1e+19, 1e+20, 1e+21], "seebeck_coefficient_microvolt_per_K": {"300 K": [488, 292, 118, 27], "600 K": [342, 372, 186, 56], "900 K": [-26, 237, 231, 85]}, "seebeck_coefficient_with_scattering_by_density_of_states_microvolt_per_K": {"300 K": [444, 248, 85, 9], "600 K": [238, 326, 147, 20], "900 K": [-26, 195, 185, 36]}, "seebeck_coefficient_by_axis_microvolt_per_K": {"a": {"300 K": [511, 316, 145, 40], "600 K": [-3, 401, 226, 80], "900 K": [-281, 28, 272, 117]}, "c": {"300 K": [484, 288, 113, 21], "600 K": [470, 366, 177, 43], "900 K": [205, 329, 218, 67]}}, "conductivity_over_relaxation_time_1e18_per_ohm_m_s": {"300 K": [0.085, 0.84, 7.8, 55], "600 K": [0.11, 0.76, 7.2, 54], "900 K": [0.76, 1.0, 6.7, 53]}, "conductivity_over_relaxation_time_by_axis_1e18_per_ohm_m_s": {"a": {"300 K": [0.017, 0.17, 1.9, 28], "600 K": [0.045, 0.2, 2.1, 28], "900 K": [0.54, 0.46, 2.4, 29]}, "c": {"300 K": [0.22, 2.2, 20, 110], "600 K": [0.24, 1.9, 17, 110], "900 K": [1.2, 2.1, 15, 100]}}, "undoped_seebeck_coefficient_microvolt_per_K": {"300 K": -56, "600 K": -54, "900 K": -67}, "undoped_seebeck_coefficient_with_scattering_by_density_of_states_microvolt_per_K": {"300 K": -367, "600 K": -141, "900 K": -58}, "undoped_seebeck_coefficient_by_axis_microvolt_per_K": {"a": {"300 K": -715, "600 K": -409, "900 K": -307}, "c": {"300 K": 479, "600 K": 275, "900 K": 174}}, "undoped_conductivity_over_relaxation_time_1e18_per_ohm_m_s": {"300 K": 0.00026, "600 K": 0.084, "900 K": 0.77}, "undoped_conductivity_over_relaxation_time_by_axis_1e18_per_ohm_m_s": {"a": {"300 K": 0.00018, "600 K": 0.06, "900 K": 0.58}, "c": {"300 K": 0.00043, "600 K": 0.13, "900 K": 1.2}}, "undoped_carriers_of_each_sign_per_cm3": {"300 K": 1400000000000000.0, "600 K": 5e+17, "900 K": 5e+18}, "fermi_level_below_the_valence_band_top_eV": {"300 K": [-0.09, -0.03, 0.06, 0.33], "600 K": [-0.22, -0.11, 0.03, 0.33], "900 K": [-0.26, -0.19, -0.01, 0.31]}, "conductivity_mass_in_electron_masses": {"300 K": [0.33, 0.33, 0.36, 0.51], "600 K": [0.37, 0.37, 0.39, 0.52], "900 K": [0.41, 0.41, 0.42, 0.53]}, "seebeck_mass_in_electron_masses": {"300 K": [0.96, 0.95, 0.95, 0.91], "600 K": [0.93, 0.93, 0.92, 0.95], "900 K": [0.92, 0.92, 0.92, 0.99]}, "highest_power_factor_over_relaxation_time_1e10_W_per_m_K2_s": {"300 K": 11, "600 K": 26, "900 K": 43}, "doping_at_that_power_factor_per_cm3": {"300 K": 7e+19, "600 K": 1e+20, "900 K": 3e+20}, "seebeck_coefficient_at_that_power_factor_microvolt_per_K": {"300 K": 144, "600 K": 158, "900 K": 150}, "gap_of_these_bands_eV": 0.49}, "ground_state": {"method": "r²SCAN+rVV10", "program": "dft", "energy_above_hull_meV_per_atom": 105, "magnetic_order": "none"}, "notes_on_the_results": {"notes": ["The bands are r²SCAN's, corrected by a fit to HSE06's own levels at 59 k-points. Near the edges the fit misses a point that is left out of it by about 1 meV, on average.", "The bands have a gap of 0.49 eV, against a gap of 0.28 eV in r²SCAN with spin–orbit coupling.", "Within 0.3 eV of their top, the valence bands have maxima at a point near k = (0.05, 0.05, 1.5) (one valley, with one spin). Here k is in the reciprocal axes of the conventional cell. Valleys with a barrier of under 15 meV between them count as one. Where the coupling parts the spins, a valley that is named for a point may lie beside it.", "The undoped crystal's own electrons and holes change the coefficient by 10 μV/K or more up to 10¹⁸ per cm³ at 600 K and up to 10¹⁹ at 900 K, and the second set's often at heavier doping and lower temperature too. Those values, of which some even have their sign reversed, hang on the gap, and on giving electrons and holes the same relaxation time.", "The remaining notes are on the crystal's structure and ground state.", "In r²SCAN+rVV10, a gap as narrow as this crystal's is often half the real one, or less."]}, "run_times": {"this_property": ["r²SCAN single point, 2 runs (4 atoms): 2 s (100 k-points) and 4 s (400 k-points) on 4 vCPUs (Intel Xeon).", "r²SCAN single point with band energies, 3 runs (4 atoms, 256 k-points): from 6 s (bands at 38 k-points) to 10 s (bands at 151 k-points) on 4 vCPUs (Intel Xeon), summing to 23 s.", "r²SCAN+SOC single point with band energies, 4 runs (4 atoms, 242 k-points): from 17 s (bands at 9 k-points) to 33 s (bands at 8 k-points) on 4 vCPUs (Intel Xeon), summing to 1.7 min.", "r²SCAN+SOC single point with band energies, 3 runs (4 atoms, 242 k-points): from 20 s (bands at 123 k-points) to 55 s (bands at 259 k-points) on 16 vCPUs (Intel Xeon), summing to 1.7 min.", "Gaussian-process model of a hybrid's correction to the bands, 3 runs: 1 to 2 s each on 4 vCPUs, summing to 5 s.", "HSE06+SOC single point with band energies, 2 runs (4 atoms, 81 k-points, light settings): 4.2 min (bands at 20 k-points) and 5.4 min (bands at 27 k-points) on 16 vCPUs.", "BoltzTraP2, band interpolation and Boltzmann transport (4 atoms, 6 bands, 603 irreducible k-points): 24 s on 4 vCPUs (Intel Xeon).", "BoltzTraP2, band interpolation and search for valleys (4 atoms, 6 bands, 603 irreducible k-points): 24 s on 4 vCPUs (Intel Xeon).", "Together these used 3.2 vCPU-hours."]}}